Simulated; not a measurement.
{"formula": "C2H6O2", "space_group": "P2_12_12_1", "property": "point defect", "of": {"defect": "C vacancy", "site": ["C", "4a", 0.0257, -0.0099, 0.3712]}, "method": {"name": "r²SCAN+rVV10 supercell at one k-point, searched from several starting structures in PBEsol, corrected for its size, and set against HSE06's band edges", "program": "VASP 6.6.1, with our DFT code for the band edges and the permittivity, and pydefect 0.10.1 for the correction"}, "notes": ["Charges from +2 to −2 were calculated, in a supercell of 160 atoms whose images lie 11.3 Å apart. There, at one mean-value k-point, away from Γ, VASP relaxed 15 defect structures with PBEsol, and then, with r²SCAN+rVV10, the best at each charge that the defect held. A relaxation stops, often at its first step in the second functional, once it is predicted to gain under 4 meV more in the first or 8 meV in the second, and that gain is counted. One that runs out of steps may have up to 50 meV left. The size correction (after Kumagai and Oba) uses a static permittivity of 2.9 to 3.4 by axis. Of two sites it is on the one that is lowest at a charge of 0, by 0.14 eV in PBEsol. Its other charges were started only there, and on another site its levels may differ.", "Only the nearest neighbours are listed, so longer bonds may be left out.", "The remaining notes are on the crystal's structure and ground state.", "In a crystal of molecules, the gap in r²SCAN+rVV10 was typically 35 to 45% narrower than by G₀W₀ in our tests."], "caution": "Some of these results are doubtful; see the notes after them.", "values": {"stable_charges": null, "transition_levels": null, "formation_energy_with_fermi_level_at_valence_band_top_eV": null, "formation_energy_with_fermi_level_in_mid_gap_eV": null}, "structure": {"cell": {"a": 4.803, "b": 6.724, "c": 9.124}, "sites": [["C", "4a", 0.0257, -0.0099, 0.3712], ["C", "4a", 0.1009, 0.9786, 0.5315], ["H", "4a", 0.0122, 0.8437, 0.5798], ["H", "4a", 0.0934, 0.6014, 0.8026], ["H", "4a", 0.1069, 0.8591, 0.3144], ["H", "4a", 0.122, 0.1219, 0.3224], ["H", "4a", 0.1612, 0.3726, 0.6228], ["H", "4a", 0.1717, 0.0289, 0.0421], ["O", "4a", 0.0054, 0.649, 0.894], ["O", "4a", 0.2318, 0.5056, 0.6502]], "relaxed_in": "r²SCAN+rVV10", "starting_structure": "a measured one from the Crystallography Open Database"}, "ground_state": {"method": "r²SCAN+rVV10", "program": "our DFT code", "energy_above_hull_meV_per_atom": 157, "magnetic_order": "none"}, "notes_on_the_results": {"notes": ["The band edges are HSE06's, by our DFT code, 7.4 eV apart. Aligned by the mean electrostatic potential, HSE06's valence-band top lies 0.82 eV below r²SCAN+rVV10's, and its conduction-band bottom 0.51 eV above r²SCAN+rVV10's, whose gap is 6.11 eV with the supercell's settings. Unless it is said below, a deep level stays put while those edges move, so its depth changes by that edge's shift.", "The defect's levels aren't settled, since at a charge of +2 a run didn't finish or didn't settle.", "The study goes on without counting those runs of the defect, so none of the numbers below is settled. That leaves no calculated state at a charge of +2, though one there may be stable. It may lie far lower, so any formation energy below may be far too high, and any charge beyond those that were calculated is a guess. As the Fermi level rises through the gap, the defect's charge goes from 0 to −2. (0/−2) lies 5.37 eV above the valence-band top and 2.06 eV below the conduction-band bottom. It takes more than one electron at once (negative U), and there the charge −1 lies 2.72 eV higher.", "At a charge of 0, one H atom nearby moves 1.8 Å, into the empty site, and then has 1 O at 0.98 Å, while one other H atom moves 1.4 Å, and 4 atoms have between them formed 1 H–O bond of 0.98 Å and 1 C–H bond of 1.09 Å. At a charge of −2, one H atom nearby moves 2.0 Å, into the empty site, and then has 1 H at 0.71 Å, while 2 other H atoms move 1.0 to 1.8 Å, and 20 atoms have between them formed 1 H–H bond of 0.71 Å, 8 H–O bonds of 0.98 to 1.23 Å and 1 C–H bond of 1.09 Å.", "Formation energy, not settled: −0.39 eV with the Fermi level in mid-gap (−0.39 eV at the valence-band top and −4.51 eV at the conduction-band bottom), with a chemical potential, counted from the element at 0 K, of 0.00 eV for C, in equilibrium with elemental C and solid CH₄ from the Materials Project. By these energies the crystal can't form from H₂ and O₂ at 1000 K and 1 bar (−0.71 eV for H and −1.10 eV for O), so, of the growths that its competing phases allow, the one that needs the least of those gases is taken, whether or not it is the best. Where the energy is below zero, the defect would form until it had moved the Fermi level. These energies put the crystal 157 meV per atom above its competing phases of other formulas, so it is taken as level with them, which narrows the chemical potentials' range or fixes them.", "At a charge of +2 at least one starting structure didn't settle, or rearranged the whole cell, and is left out.", "The remaining notes are on the crystal's structure and ground state.", "Its volume ends 8% smaller than in the measured structure from which it began. The calculation leaves out thermal and zero-point expansion."], "on_the_method": {"known_error": "This sort of defect wasn't checked systematically, but donors' levels deeper than 0.1 eV were 0.4 eV from measured ones on average, and anion vacancies' 0.6 eV; formation energies were 0.5 eV off for Schottky and Frenkel pairs, nearly all in halides, and a like calculation of neutral oxygen vacancies was 0.8 eV off."}}, "run_times": {"this_property": ["Our DFT code, r²SCAN single point (40 atoms, 36 k-points): 8 s on 4 vCPUs (Intel Xeon).", "Our DFT code, r²SCAN single point (40 atoms, 120 k-points): 8 s on 16 vCPUs (AMD EPYC).", "Our DFT code, r²SCAN single point with band energies, 2 runs (40 atoms): 10 s (90 k-points, bands at 4 k-points) and 13 s (36 k-points, bands at 69 k-points) on 16 vCPUs.", "Our DFT code, r²SCAN single point with band energies (40 atoms, 36 k-points, bands at 10 k-points): 17 s on 4 vCPUs (Intel Xeon).", "Our DFT code, HSE06 single point with band energies (40 atoms, 16 k-points, bands at 1 k-point): 62 s on 16 vCPUs (Intel Xeon).", "Our DFT code, r²SCAN DFPT Γ-point phonons, permittivity and Born charges with their ground state (40 atoms, 36 k-points, further k-points of its own for the field's response): 67 s on 16 vCPUs (Intel Xeon).", "pydefect, finite-size charge corrections, 16 runs: 2 to 3 s each on 4 vCPUs, summing to 34 s.", "Its runs, timed or not, include those on the perfect crystal, and any on an element, but not those behind its hull of competing phases."]}}